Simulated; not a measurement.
{"formula": "BaCaMgAsP", "space_group": "Cmc2_1", "property": "Bader charges", "method": {"name": "r²SCAN+rVV10, with Bader's analysis of the density", "program": "our DFT code", "known_error": "In our tests on over 100 crystals, our DFT code's and VASP's mean charges of an element differed by 0.01 e in the median, and by about 0.3 e at most, in perchlorates, where our DFT code's match a calculation with all the electrons."}, "notes": ["A Bader charge is not an oxidation state: in a salt it's usually smaller, and in an alloy it also counts how the atoms share the space.", "Our own script averages the atoms' charges, and gives any maximum of the density on a bond between two like atoms of a non-metal or metalloid to those atoms."], "caution": "The crystal's structure or ground state is in some doubt; see the notes after the results.", "structure": {"cell": {"a": 4.394, "b": 17.381, "c": 7.118}, "sites": [["Ba", "4a", 0, 0.2018, 0], ["Ca", "4a", 0, 0.0287, 0.309], ["Mg", "4a", 0, 0.4066, 0.1412], ["As", "4a", 0, 0.4443, 0.5171], ["P", "4a", 0, 0.1613, 0.5511]], "relaxed_in": "r²SCAN+rVV10", "starting_structure": "a calculated one from the Open Quantum Materials Database"}, "values": {"mean_charges_e": {"Ba": 1.34, "Ca": 1.4, "Mg": 1.57, "As": -2.14, "P": -2.16}, "mean_basin_volumes_Å3": {"Ba": 29.5, "Ca": 14.4, "Mg": 7.0, "As": 41.5, "P": 43.5}}, "ground_state": {"method": "r²SCAN+rVV10", "program": "our DFT code", "energy_above_hull_meV_per_atom": 4, "magnetic_order": "none"}, "notes_on_the_results": {"notes": ["The remaining notes are on the crystal's structure and ground state.", "At its size, the gap in r²SCAN+rVV10 is typically 20 to 40% too narrow, by our tests, and can be under half the real one."]}, "run_times": {"this_property": ["Our DFT code, r²SCAN+rVV10 single point with Bader charges (10 atoms, 162 k-points): 49 s on 4 vCPUs (AMD EPYC)."]}}